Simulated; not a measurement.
{"formula": "FeH2Cl2", "space_group": "Cccm", "property": "magnetic ground state among collinear orders", "method": {"name": "r²SCAN+U+rVV10 (U = 2.5 eV on Fe)", "program": "dft", "known_error": "On oxides and halides with a U in our tests, it told rightly whether a magnet has a net moment or is an antiferromagnet in 158 of 184, missed measured ordered moments by 0.3 μB on average, and gave an order to 10 of 11 that really have none. Its competing phases and elements may have used any of our builds. Put on one zero, their energies agreed within 0.13 meV per atom in nine of ten, but about one magnetic run in fifty ended in another state."}, "notes": ["The moments are spins alone, and a site's is that within a sphere whose radius is about 0.4 of its atom's shortest bond.", "In our tests on five chlorides and bromides, the gap in r²SCAN with a U was up to 1.5 eV too narrow."], "caution": "Some of these results are doubtful; see the notes after them.", "values": {"magnetic_order": "antiferromagnetic", "kind_of_order_is_decided_in_this_method": true, "net_moment_μB_per_formula_unit": 0.0, "site_moments_μB": {"Fe": [3.5, -3.5]}, "list_of_orders": [{"order": "the ground state's order (spins opposed in all of the Fe–Fe pairs at 3.86 Å and all at 6.38 Å)", "energy_meV_per_magnetic_atom": -25}, {"order": "spins opposed in all of the Fe–Fe pairs at 3.86 Å and half at 6.38 Å", "energy_meV_per_magnetic_atom": -25}, {"order": "spins opposed in all of the Fe–Fe pairs at 3.86 Å and none at 6.38 Å", "energy_meV_per_magnetic_atom": -25}, {"order": "spins opposed in half of the Fe–Fe pairs at 3.86 Å and all at 6.38 Å", "energy_meV_per_magnetic_atom": -13.0}, {"order": "parallel spins", "energy_meV_per_magnetic_atom": 0}]}, "structure": {"cell": {"a": 5.355, "b": 5.513, "c": 12.793}, "sites": [["Fe", "4a", 0, 0, 0.25], ["H", "8l", 0.199, 0.296, 0], ["Cl", "8k", 0.25, 0.25, 0.3518]], "relaxed_in": "r²SCAN+U+rVV10 (U = 2.5 eV on Fe)", "starting_structure": "a calculated one from the Alexandria database"}, "ground_state": {"method": "r²SCAN+U+rVV10", "program": "dft", "energy_above_hull_meV_per_atom": 59}, "notes_on_the_results": {"notes": ["By their coarse meshes of k-points, the list's energies can be several meV off.", "The crystal's relaxation began in space group C2/c with 10 atoms in the primitive cell, and ended within 0.03 Å of the higher symmetry of space group Cccm.", "Spins are opposed in all of the Fe–Fe pairs at 3.84 Å and in none at 5.35 Å. The spins form alternating (011) layers, 2.5 Å apart.", "This is the lowest state found from 16 collinear starts. The list's distances and energies, per Fe, are from rougher runs with fewer k-points, on the structure relaxed from parallel spins. With the two compared states relaxed and with the full k-points, this state lies 25 meV per Fe below parallel spins. The list leaves out further states, from −12.9 up.", "The electrons with a U may settle in several states, and this is the lowest that a search found in this cell."]}}